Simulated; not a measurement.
{"material": "Ag(001) on Bi₂O₃(010) (bismite structure)", "family": "metal films on oxides and halides", "design": {"metal": "Ag(001)", "substrate": "Bi2O3(010)"}, "interface": "Ag(001) on Bi₂O₃(010) (bismite structure)", "metal_structure": "fcc", "model": "A clean film on a clean face, at 0 K. It is strained to a common cell with at least six of its atoms to a layer, and never to a smaller one or a multiple of that, even where the two lattices match, so it usually meets the face at many different sites. The work of adhesion is the work to part them, or twice the metal's surface energy if that is less. The contact angle follows from it by the Young–Dupré equation.", "method": "r²SCAN+rVV10 with PAW at 450 eV, in the DFT code. The learned potential PET-MAD searched for the face's reconstruction and the film's placing, and DFT relaxed the lowest that it found, with the ceramic's lower half held and the film's outer layers rigid. There is no dipole correction. Each material's crystal and surface energy, and an insulator's band edges, were calculated once beforehand, and aren't among this design's timed runs.", "check_against_measurements": {"summary": "The work of adhesion was compared with published wetting, mostly read at second hand (Harding 1970, Ogino 1973, Li 1992, Gladkikh 2015, and others). Nearly all is of liquid drops, whose works were divided by 0.78, the median ratio of the liquids' measured tensions to the calculated surface energies. On 46 pairs, changes were 0.73 J/m² off, against 0.84 for predicting none, but changes of substrate alone were no better than predicting none, and Fe, Co and Ni on silica came out about 1 J/m² too low. So the least change is supported only for a change of metal. A single contact angle, fitted to all pairs, does better, at 0.60. Pairs that reacted in the laboratory were left out, though some are allowed here, such as Ti on MgO. The angle was not scored, and the height and the barrier are unchecked. Three pairs that were found later, on Y₂O₃ and BaTiO₃, were missed by 0.4 to 0.6 J/m², and leave those figures nearly as they are. Only 16 of the listed crystals were compared, so the rest are unchecked, as are films of Sb, Bi and compounds.", "properties": {"work of adhesion": {"bar": "missed, with an error in a change of 0.73 J/m² where at most 0.45 was allowed, and 73% of signs right where 80% were needed", "least_change_taken_as_resolved": "0.8 J/m²"}}, "failed": {"a work of adhesion's change between two substrates": "an error in a change of 0.68 J/m², against a bar of 0.45 and 0.60 for predicting no change"}}, "warnings": ["There is no spin–orbit coupling, which weakens the bonds of metallic bismuth, and lowers the conduction edge of a compound of lead or bismuth."], "caution": "Some of these results are doubtful; see the notes after them.", "work_of_adhesion_J_per_m2": 0.65, "work_to_part_J_per_m2": 0.65, "work_to_part_before_sides_relax_J_per_m2": 0.71, "work_to_part_by_PET_MAD_J_per_m2": 0.41, "given_back_as_sides_relax_J_per_m2": {"film": 0.03, "ceramic": 0.04}, "contact_angle_degrees": 120, "metal_surface_energy_J_per_m2": 1.29, "ceramic_surface_energy_mean_of_both_faces_J_per_m2": 0.48, "first_layer_above_highest_ceramic_atom_angstrom": 2.28, "first_layer_to_nearest_ceramic_atom": {"Ag–O": {"least_angstrom": 2.31, "mean_angstrom": 3.42, "film_atoms": 10, "film_atoms_near_the_least": 2, "near_means_within_angstrom": 0.35}, "Ag–Bi": {"least_angstrom": 2.85, "mean_angstrom": 3.44, "film_atoms": 10, "film_atoms_near_the_least": 3, "near_means_within_angstrom": 0.35}}, "in_the_top_angstrom_of_a_cell_of_the_bare_face": "1 O and 1 Bi", "area_angstrom2": 80.5, "film_principal_strains": [0.0161, -0.0462], "angle_as_laid_between_film_shortest_in_plane_bond_and_face_shortest_repeat_degrees": 0.0, "k_mesh": [4, 2, 1], "electron_barrier_with_HSE06_edges_eV": 1.22, "ceramic_HSE06_gap_on_its_mesh_eV": 3.32, "barrier_range_over_the_middle_atoms_eV": 0.07, "barrier_definition": "The bulk's HSE06 conduction edge, lined up on the electrostatic potential at the slab's middle atoms, less the slab's r²SCAN+rVV10 Fermi level. The range is the span of those atoms' line-ups. That span is between single sites of a thin, relaxed slab, and isn't the mean's error. In 173 test designs the innermost atoms alone moved the mean by at most about 0.25 eV.", "bulk_HSE06_and_r2SCAN_edges_seconds_on_16_CPUs": 382, "crystals": ["Bi₂O₃ is indexed in P21/c, with a = 5.855 Å, b = 8.078 Å, c = 7.450 Å, β = 112.7°, as DFT relaxed it. It started from the Crystallography Open Database's entry 1526458, which PET-MAD relaxed first."], "structure_relaxed_by_PET_MAD": {"cell_angstrom": [[-2.259, 5.402, 0.0], [-12.641, -5.402, 0.0], [0.0, 0.0, 35.07]], "elements": ["O", "O", "Bi", "Bi", "O", "O", "Bi", "Bi", "O", "O", "O", "O", "Bi", "Bi", "O", "O", "Bi", "Bi", "O", "O", "O", "O", "Bi", "Bi", "O", "O", "Bi", "Bi", "O", "O", "O", "O", "Bi", "Bi", "O", "O", "Bi", "Bi", "O", "O", "O", "O", "Bi", "Bi", "O", "O", "Bi", "Bi", "O", "O", "O", "O", "Bi", "Bi", "O", "O", "Bi", "Bi", "O", "O", "O", "O", "Bi", "Bi", "O", "O", "Bi", "Bi", "O", "O", "O", "O", "Bi", "Bi", "O", "O", "Bi", "Bi", "O", "O", "Ag", "Ag", "Ag", "Ag", "Ag", "Ag", "Ag", "Ag", "Ag", "Ag", "Ag", "Ag", "Ag", "Ag", "Ag", "Ag", "Ag", "Ag", "Ag", "Ag", "Ag", "Ag", "Ag", "Ag", "Ag", "Ag", "Ag", "Ag", "Ag", "Ag", "Ag", "Ag", "Ag", "Ag", "Ag", "Ag", "Ag", "Ag", "Ag", "Ag"], "positions_angstrom": [[-3.211, 4.052, 5.5], [-8.402, -1.35, 5.5], [-2.568, -0.028, 5.571], [-10.019, -0.028, 5.571], [-1.508, 1.498, 6.56], [-8.958, 1.498, 6.56], [-6.741, 2.473, 6.684], [-11.932, -2.929, 6.684], [-4.314, 1.366, 6.834], [-9.505, -4.035, 6.834], [-3.136, -1.137, 7.316], [-10.586, -1.137, 7.316], [-2.823, 3.065, 7.325], [-8.014, -2.336, 7.325], [-5.839, -1.447, 7.411], [-13.289, -1.447, 7.411], [-4.737, 0.155, 8.508], [-12.188, 0.155, 8.508], [-6.564, 1.534, 8.543], [-11.755, -3.868, 8.543], [-2.799, 1.45, 9.518], [-10.25, 1.45, 9.518], [-1.083, 0.109, 9.622], [-8.533, 0.109, 9.622], [-4.46, 3.967, 10.712], [-9.65, -1.435, 10.712], [-6.643, 2.938, 10.757], [-11.834, -2.463, 10.757], [-6.852, -1.268, 10.879], [-14.303, -1.268, 10.879], [-0.595, 1.24, 11.366], [-8.046, 1.24, 11.366], [-3.114, 2.457, 11.454], [-8.305, -2.944, 11.454], [-5.283, 1.427, 11.466], [-10.474, -3.975, 11.466], [-6.388, -0.121, 12.61], [-13.838, -0.121, 12.61], [-4.65, -1.495, 12.72], [-12.1, -1.495, 12.72], [-3.223, 3.922, 13.635], [-8.415, -1.483, 13.648], [-2.714, -0.126, 13.726], [-10.161, -0.121, 13.736], [-1.609, 1.437, 14.871], [-9.062, 1.433, 14.894], [-6.899, 2.458, 14.903], [-12.088, -2.944, 14.892], [-4.401, 1.266, 14.992], [-11.845, 1.266, 15.0], [-3.201, -1.253, 15.466], [-10.652, -1.254, 15.471], [-2.962, 2.955, 15.57], [-8.153, -2.441, 15.58], [-5.996, -1.417, 15.625], [-13.443, -1.42, 15.625], [-4.879, 0.125, 16.716], [-12.327, 0.118, 16.718], [-6.61, 1.498, 16.874], [-11.799, -3.914, 16.864], [-2.882, 1.475, 17.855], [-10.344, 1.477, 17.913], [-1.084, 0.133, 17.845], [-8.556, 0.14, 17.884], [-4.433, 3.939, 18.987], [-9.629, -1.452, 19.047], [-6.585, 3.084, 19.079], [-11.789, -2.344, 19.072], [-6.904, -1.223, 19.086], [-14.353, -1.205, 19.059], [-0.604, 1.318, 19.546], [-8.05, 1.331, 19.574], [-3.074, 2.44, 19.719], [-8.286, -2.961, 19.775], [-5.279, 1.501, 19.807], [-10.478, -3.915, 19.833], [-6.45, 0.012, 20.763], [-13.91, -0.015, 20.783], [-4.709, -1.336, 20.992], [-12.251, -1.431, 20.977], [-21.677, -5.794, 23.294], [-19.013, -4.703, 23.514], [-16.065, -5.161, 22.905], [-14.323, -2.776, 23.277], [-24.271, -6.976, 23.16], [-22.801, -3.078, 23.259], [-20.092, -2.067, 23.224], [-17.162, -2.456, 22.981], [-15.473, -0.065, 23.336], [-25.37, -4.216, 23.379], [-23.54, -5.043, 25.37], [-21.016, -3.917, 25.37], [-18.464, -2.858, 25.479], [-15.948, -1.824, 25.465], [-13.414, -0.777, 25.328], [-22.45, -7.702, 25.361], [-19.875, -6.676, 25.382], [-17.321, -5.638, 25.456], [-14.858, -4.523, 25.432], [-12.329, -3.445, 25.346], [-21.713, -5.861, 27.532], [-19.185, -4.781, 27.532], [-16.657, -3.7, 27.532], [-14.129, -2.62, 27.532], [-24.242, -6.941, 27.532], [-22.843, -3.16, 27.532], [-20.315, -2.08, 27.532], [-17.787, -1.0, 27.532], [-15.258, 0.081, 27.532], [-25.371, -4.241, 27.532], [-23.542, -5.051, 29.57], [-21.014, -3.97, 29.57], [-18.486, -2.89, 29.57], [-15.958, -1.81, 29.57], [-13.429, -0.73, 29.57], [-22.413, -7.752, 29.57], [-19.884, -6.671, 29.57], [-17.356, -5.591, 29.57], [-14.828, -4.511, 29.57], [-12.3, -3.43, 29.57]]}, "structure_relaxed_by_DFT": {"cell_angstrom": [[-2.259, 5.402, 0.0], [-12.641, -5.402, 0.0], [0.0, 0.0, 35.07]], "elements": ["O", "O", "Bi", "Bi", "O", "O", "Bi", "Bi", "O", "O", "O", "O", "Bi", "Bi", "O", "O", "Bi", "Bi", "O", "O", "O", "O", "Bi", "Bi", "O", "O", "Bi", "Bi", "O", "O", "O", "O", "Bi", "Bi", "O", "O", "Bi", "Bi", "O", "O", "O", "O", "Bi", "Bi", "O", "O", "Bi", "Bi", "O", "O", "O", "O", "Bi", "Bi", "O", "O", "Bi", "Bi", "O", "O", "O", "O", "Bi", "Bi", "O", "O", "Bi", "Bi", "O", "O", "O", "O", "Bi", "Bi", "O", "O", "Bi", "Bi", "O", "O", "Ag", "Ag", "Ag", "Ag", "Ag", "Ag", "Ag", "Ag", "Ag", "Ag", "Ag", "Ag", "Ag", "Ag", "Ag", "Ag", "Ag", "Ag", "Ag", "Ag", "Ag", "Ag", "Ag", "Ag", "Ag", "Ag", "Ag", "Ag", "Ag", "Ag", "Ag", "Ag", "Ag", "Ag", "Ag", "Ag", "Ag", "Ag", "Ag", "Ag"], "positions_angstrom": [[-3.211, 4.052, 5.5], [-8.402, -1.35, 5.5], [-2.568, -0.028, 5.571], [-10.019, -0.028, 5.571], [-1.508, 1.498, 6.56], [-8.958, 1.498, 6.56], [-6.741, 2.473, 6.684], [-11.932, -2.929, 6.684], [-4.314, 1.366, 6.834], [-9.505, -4.035, 6.834], [-3.136, -1.137, 7.316], [-10.586, -1.137, 7.316], [-2.823, 3.065, 7.325], [-8.014, -2.336, 7.325], [-5.839, -1.447, 7.411], [-13.289, -1.447, 7.411], [-4.737, 0.155, 8.508], [-12.188, 0.155, 8.508], [-6.564, 1.534, 8.543], [-11.755, -3.868, 8.543], [-2.799, 1.45, 9.518], [-10.25, 1.45, 9.518], [-1.083, 0.109, 9.622], [-8.533, 0.109, 9.622], [-4.46, 3.967, 10.712], [-9.65, -1.435, 10.712], [-6.643, 2.938, 10.757], [-11.834, -2.463, 10.757], [-6.852, -1.268, 10.879], [-14.303, -1.268, 10.879], [-0.595, 1.24, 11.366], [-8.046, 1.24, 11.366], [-3.114, 2.457, 11.454], [-8.305, -2.944, 11.454], [-5.283, 1.427, 11.466], [-10.474, -3.975, 11.466], [-6.388, -0.121, 12.61], [-13.838, -0.121, 12.61], [-4.65, -1.495, 12.72], [-12.1, -1.495, 12.72], [-3.205, 3.899, 13.609], [-8.399, -1.503, 13.615], [-2.684, -0.127, 13.714], [-10.138, -0.124, 13.719], [-1.58, 1.42, 14.856], [-9.035, 1.421, 14.863], [-6.869, 2.463, 14.857], [-12.058, -2.939, 14.862], [-4.36, 1.244, 14.955], [-11.806, 1.241, 14.964], [-3.164, -1.264, 15.443], [-10.611, -1.264, 15.447], [-2.936, 2.936, 15.556], [-8.127, -2.46, 15.557], [-5.962, -1.42, 15.568], [-13.41, -1.423, 15.575], [-4.864, 0.125, 16.697], [-12.312, 0.122, 16.705], [-6.575, 1.495, 16.809], [-11.755, -3.902, 16.816], [-2.88, 1.477, 17.776], [-10.357, 1.481, 17.813], [-1.087, 0.119, 17.807], [-8.557, 0.122, 17.808], [-4.432, 3.952, 18.941], [-9.626, -1.438, 18.974], [-6.602, 3.051, 18.996], [-11.8, -2.364, 19.024], [-6.912, -1.213, 18.961], [-14.352, -1.208, 18.996], [-0.621, 1.316, 19.49], [-8.073, 1.325, 19.479], [-3.074, 2.435, 19.664], [-8.28, -2.958, 19.688], [-5.282, 1.468, 19.69], [-10.47, -3.928, 19.745], [-6.429, -0.018, 20.691], [-13.876, -0.034, 20.747], [-4.768, -1.419, 20.899], [-12.244, -1.457, 20.922], [-21.643, -5.825, 23.276], [-18.975, -4.689, 23.44], [-16.045, -5.134, 22.898], [-14.318, -2.758, 23.25], [-24.245, -6.969, 23.135], [-22.785, -3.121, 23.267], [-20.085, -2.06, 23.189], [-17.149, -2.436, 22.932], [-15.47, -0.053, 23.3], [-25.368, -4.222, 23.344], [-23.527, -5.061, 25.321], [-20.992, -3.941, 25.326], [-18.464, -2.854, 25.415], [-15.94, -1.818, 25.413], [-13.415, -0.763, 25.296], [-22.42, -7.718, 25.325], [-19.846, -6.681, 25.327], [-17.312, -5.623, 25.404], [-14.83, -4.521, 25.396], [-12.32, -3.424, 25.293], [-21.702, -5.861, 27.446], [-19.173, -4.781, 27.446], [-16.645, -3.7, 27.446], [-14.117, -2.62, 27.446], [-24.23, -6.941, 27.446], [-22.831, -3.16, 27.446], [-20.303, -2.08, 27.446], [-17.775, -1.0, 27.446], [-15.247, 0.081, 27.446], [-25.36, -4.24, 27.446], [-23.531, -5.051, 29.484], [-21.002, -3.97, 29.484], [-18.474, -2.89, 29.484], [-15.946, -1.81, 29.484], [-13.418, -0.73, 29.484], [-22.401, -7.752, 29.484], [-19.873, -6.671, 29.484], [-17.344, -5.591, 29.484], [-14.816, -4.511, 29.484], [-12.288, -3.43, 29.484]]}, "notes_on_the_results": {"warnings": ["The first layer's atoms have moved sideways against one another by 0.6 Å in rms, so that layer has turned or rearranged under the rest of the film, and the results are for that structure. In PET-MAD this placing takes 0.41 J/m² to part, against a median of 0.38 for all 16."]}, "run_times": ["search of a film's placings with PET-MAD (120 atoms): 126 s on 16 vCPUs (AMD EPYC).", "r²SCAN+rVV10 relaxation of a slab, 5 runs (40 to 120 atoms): 45 to 381 s each on 16 vCPUs (AMD EPYC, Intel Xeon).", "r²SCAN+rVV10 levels of a slab (120 atoms): 145 s on 16 vCPUs (Intel Xeon)."]}